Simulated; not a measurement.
{"formula": "Y2ScN3", "space_group": "P-3m1", "property": "point defect", "of": {"defect": "interstitial Sc"}, "method": {"name": "HSE06 supercell at one k-point, with the atoms held where r²SCAN left them after a search in PBEsol, and corrected for its size", "program": "VASP 6.6.1, with our DFT code for the band gap and the permittivities, and pydefect 0.10.1 for the correction", "known_error": "This sort of defect wasn't checked systematically, but donors' levels deeper than 0.1 eV were 0.3 eV from measured ones on average, and anion vacancies' 0.5 eV."}, "notes": ["Charges from +3 to +1 were calculated, in a supercell of 54 atoms whose images lie 10.1 Å apart. There, at one mean-value k-point, away from Γ, VASP relaxed six defect structures with PBEsol, and then, with r²SCAN, the best at each charge that the defect held. A relaxation stops, often at its first step in the second functional, once it is predicted to gain under 4 meV more in the first or 8 meV in the second, and that gain is counted. One that runs out of steps may have up to 50 meV left. The size correction (after Kumagai and Oba) uses a static permittivity of 67 to 70 by axis.", "Only its likeliest places were calculated, so a lower one may have been missed. Only the nearest neighbours are listed, so longer bonds may be left out.", "A shallow level's depth isn't the hybrid's own, since the model takes its mass and permittivity from the study in r²SCAN."], "caution": "Some of these results are doubtful; see the notes after them.", "structure": {"cell": {"a": 3.373, "c": 8.256}, "sites": [["Y", "2d", "1/3", "2/3", 0.3266], ["Sc", "1a", 0, 0, 0], ["N", "1b", 0, 0, 0.5], ["N", "2d", "1/3", "2/3", 0.8458]], "relaxed_in": "r²SCAN", "starting_structure": "a calculated one from the Open Quantum Materials Database"}, "values": {"host_band_gap_eV": 0.99, "stable_charges": [3, 2, 1, 0], "further_charges_may_be_stable": true, "transition_levels": [{"charges": "+3/+2", "above_valence_band_eV": 0.99, "below_conduction_band_eV": 0.0, "kind": "shallow donor"}, {"charges": "+2/+1", "above_valence_band_eV": 0.99, "below_conduction_band_eV": 0.0, "kind": "shallow donor"}, {"charges": "+1/0", "above_valence_band_eV": 0.99, "below_conduction_band_eV": 0.0, "kind": "shallow donor"}]}, "ground_state": {"method": "r²SCAN", "program": "our DFT code", "energy_above_hull_meV_per_atom": 51, "magnetic_order": "none"}, "notes_on_the_results": {"notes": ["VASP then ran HSE06 on two of the defect's structures and on the perfect cell, with the atoms held. Those are the states that were stable in r²SCAN or might become so, with any other spin that lay lowest in PBEsol but that neither of the two could hold, and the hybrid hasn't tested any other charge. The valence-band top is the perfect cell's highest level, moved by r²SCAN's step from its k-point to the true top, and the gap of 1.0 eV is HSE06's by our DFT code.", "As the Fermi level rises through the gap, the defect's charge goes from +3 to +2, then +1, then 0. (+3/+2) is shallow: no deeper state of its electron was found, and a hydrogen-like model with a calculated band mass of 0.24 free-electron masses binds it by under 0.01 eV. (+2/+1) is shallow: no deeper state of its electron was found, and a hydrogen-like model with a calculated band mass of 0.24 free-electron masses binds it by under 0.01 eV. (+1/0) is shallow: no supercell had that charge, and a hydrogen-like model with a calculated band mass of 0.24 free-electron masses binds it by under 0.01 eV. No negative state was found to be stable in the gap.", "Counting from the valence-band top, the study from r²SCAN's energies, in the same gap, has (+3/+2) shallow, under 0.01 eV from the conduction-band bottom by a hydrogen-like model; (+2/+1) shallow, under 0.01 eV from the conduction-band bottom by a hydrogen-like model; (+1/0) shallow, under 0.01 eV from the conduction-band bottom by a hydrogen-like model.", "At a charge of +3, it has 4 N at 1.96 to 2.06 Å.", "In HSE06 some of the charge is in a band at a charge of +2, so that state is left out.", "Where Sc has a partly filled d or f shell, its levels are less sure, since its structures and spins come from semilocal functionals, and a hybrid too can misplace such a shell. No run was made at a charge of 0, so a deeper state there isn't ruled out. No run was made at a negative charge, since the search stops where PBEsol shows no level of the defect's own for more electrons, so such a state isn't ruled out.", "These further numbers aren't settled. A state at a charge of +2 isn't counted, since some of the charge is in a band. If it is counted, then by HSE06's own states, at +3 and +2, (+3/+2) lies 0.84 eV inside the conduction band. The energy of so spread an electron depends on the cell. At its one k-point, the perfect crystal's lowest empty level lies 1.36 eV above the conduction-band bottom, and the electron gains up to 0.18 eV by exchange with itself.", "The remaining notes are on the crystal's structure and ground state.", "In r²SCAN, a gap as narrow as this crystal's is often half the real one, or less."]}, "run_times": {"this_property": ["Our DFT code, r²SCAN single point (6 atoms, 144 k-points): 4 s on 4 vCPUs (Intel Xeon 6975P-C).", "Our DFT code, HSE06 single point with band energies (6 atoms, 243 k-points, bands at 1 k-point): 21 s on 16 vCPUs (AMD EPYC).", "Our DFT code, r²SCAN single point with band energies (6 atoms, 243 k-points, bands at 4 k-points): 7 s on 4 vCPUs (Intel Xeon Platinum 8488C).", "Our DFT code, r²SCAN DFPT Γ-point phonons, permittivity and Born charges with their ground state (6 atoms, 243 k-points, 1,125-point k-mesh for the density and further k-points of its own for the field's response): 87 s on 4 vCPUs (AMD EPYC 9R45).", "pydefect, finite-size charge corrections, 9 runs: 1 to 3 s each on 4 vCPUs, summing to 19 s.", "Its runs, timed or not, include those on the perfect crystal, and the semilocal search for the defect's structures."]}}